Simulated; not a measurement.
{"subject": "A step of wet etching: the Si–N bond of Si(OH)₃–NHCH₃, attacked in water by water, with 3 further water molecules", "context": "The cluster is a free molecule that stands for one site of SiCN, with no lattice to hold it. The etchant is met in rinses and every aqueous bath. Clusters and etchants are crossed systematically, so this needn't be a workable etch, and one step's rate isn't a film's etch rate.", "cluster_smiles": "C[NH:2][Si:1](O)(O)O", "etchant_smiles": "[OH2:3]", "numbered_atoms": "1 is the centre, 2 leaves it, and 3 or an atom like it attacks. Protons on N, O, S and halogens are free to move, so the names are of the starting forms.", "total_charge": 0, "method": {"search": "A learned potential (OrbMol-v2), with a correction for the solvent that we fitted to DFT, searched at random for the complexes, intermediates and saddles, with protons passing directly or by way of the other molecules. It kept only paths on which the named etchant breaks the named bond, though a water may bind the centre too, and which leave the cluster's other bonds whole. So an attack by another of the molecules, on another bond or on a capping group may be faster. Most of that search ran on a quicker network that we taught to copy the potential, which then refined the lowest. All structures are closed shells, so no path by way of radicals, or of the solid's own electrons and holes, was searched.", "structures_and_vibrations": "B3LYP-D4 in PySCF, in a C-PCM continuum of water with SMD's radii (but at least 2 Å for metals), then converged the lowest candidates, followed each saddle downhill to both its ends by relaxations in short steps, and gave the vibrations, by differences of its forces. Its basis is def2-SVP on H to F, and def2-TZVP on heavier atoms without the main groups' f functions, with diffuse functions on N, chalcogens and halogens. Every structure, vibration and energy here is from DFT or beyond. ", "energies": "Final energies are single points by PySCF, in the def2-TZVPD basis with density fitting, in SMD's continuum of water at 25 °C, with SMD18's radii for Br and I and at least 2 Å for each metal. Elements past Kr have def2's scalar-relativistic core potentials, and there is no other relativity, no spin–orbit coupling and no counterpoise correction. The second continuum is C-PCM, with 1.2 times the van der Waals radii (1.32 Å for H, and at least 2.4 Å for metals) and no surface tensions. The values in a vacuum are on the same structures. There most ions with two or more negative charges don't bind their last electrons, which only the basis holds in. CCSD(T) is a composite estimate of its basis limit in a vacuum, with ωB97M-V's solvation energy added: Hartree–Fock in quadruple zeta, MP2's correlation extrapolated from triple and quadruple zeta (both by PySCF), and Psi4's DLPNO-CCSD(T) less its local MP2 in triple zeta, with its normal cut-offs, but for a tight one on pairs and looser ones on triples. The bases are jun-cc-pV(n+d)Z for H, B to F and Al to Cl, cc-pwCVnZ for the d block, and aug-cc-pwCVnZ less its highest diffuse shell for the heavier p block, with core potentials from Cu on. The d block's outer cores and the heavier p block's d shells are correlated, and other cores are frozen. On 14 small reactions of ours, the local approximation was 0.014 eV (0.6% of their mean size) from canonical CCSD(T) on average, and at most 0.04 eV (3%), and bound every complex a little too weakly.", "charges_and_bond_orders": "Charges, Wiberg's bond orders (both in intrinsic atomic orbitals) and frontier levels are ωB97M-V's in SMD. Atoms are numbered by their lines in that point's own structure, and angles are in degrees.", "free_energies": "A free energy adds to each method's energy the zero-point and thermal terms of a rigid rotor and harmonic oscillator, with Grimme's free-rotor entropy for soft modes, at 1 mol/L. Each state is the lowest arrangement that was found for it, with no symmetry number or entropy of conformers, so values are for one bond. Changes of conformer and of hydrogen bonds, the moves of protons away from an intermediate's centre or within the reactants' and products' complexes, and a metal's uptake of water are all taken to be fast.", "barriers_and_rates": "The barrier is the largest rise in free energy along the path, from the separate reactants, their complex, or any intermediate that is reached before that rise's top. B3LYP-D4, with estimated thermal terms, judges which minima off the path are so reached. But where such a minimum seemed deep enough to raise the barrier, and its way in lay within about 30 kJ/mol of that top, ωB97M-V at 25 °C settles it for all methods. Every method's barrier is along the path that is lowest by ωB97M-V, which needn't be its own lowest. Rates are Eyring's, with no tunnelling or recrossing. The continuum is that of pure water at 25 °C at every temperature, which is a rough stand-in for a hot or concentrated bath, and its own entropy is counted in the energy. Bringing molecules together costs a gas's entropy here, so a barrier from the separate reactants probably grows too fast with temperature, by roughly 15 kJ/mol in 100 K, and these rates give no reliable activation energy."}, "known_errors": "These calculations missed their check against measurements, in every method. On 31 measured rates of molecules in water, ωB97M-V's barriers are 13 kJ/mol (17%) off on average, which is over a hundredfold in rate. It orders 49 of 53 clearly different pairs of molecules' rates rightly, but its differences are about as far off as the measured ones are large. Against 19 etch rates of Si, Ge and their compounds, each taken as one site's barrier, it's 27 kJ/mol (30%) off, and orders only 16 of 21 clear pairs rightly, so it doesn't predict selectivities. Its 22 activation energies are 30 kJ/mol (51%) too low on average. No molecule tested an oxidation, fluoride's attack on Si, or any bond of Si or Ge but Si–O, and nothing tested HfO₂, ZrO₂, a low-k film or any III–V compound but AlN. For Si–N bonds, ωB97M-V's barriers are 38 kJ/mol (40%) too low on average against six etch rates of silicon nitride, and they wrongly make it faster than silica in dilute HF. In our own tests, three new searches in place of the one, with an earlier and less thorough way of following them up, moved 102 barriers by 4 kJ/mol (6%) on average, 13 of them by over 10, and by at most 26. Converging and vibrating the structures again in a triple-zeta basis on every atom moved 21 smaller cases' barriers by 1.2 kJ/mol (1.4%) on average, and by at most 4. The forces leave out the grid's response. Adding it, on a finer grid, moved 34 structures' free energies by 0.3 kJ/mol on average (0.4% of a typical barrier), and by at most 3.", "separate_reactants": {"about": "The zero of every level is the cluster alone at 1 mol/L, and the etchant together with its waters at 13.8 mol/L, which is pure water's 55.3 shared among such clusters, each in the continuum.", "cluster": {"centre": "Si3", "centre's_charge": 1.91, "centre's_neighbours": [{"atoms": "Si3–N2", "group": "NH(C), which leaves", "length_ang": 1.69, "bond_order": 0.82, "charge": -0.9, "hydrogen_bonds_accepted": 0}, {"atoms": "Si3–O4", "group": "OH", "length_ang": 1.644, "bond_order": 0.73, "charge": -0.92, "hydrogen_bonds_accepted": 0, "angle_from_the_leaving_atom": 107}, {"atoms": "Si3–O5", "group": "OH", "length_ang": 1.65, "bond_order": 0.72, "charge": -0.92, "hydrogen_bonds_accepted": 0, "angle_from_the_leaving_atom": 118}, {"atoms": "Si3–O6", "group": "OH", "length_ang": 1.647, "bond_order": 0.74, "charge": -0.92, "hydrogen_bonds_accepted": 0, "angle_from_the_leaving_atom": 109}], "highest_filled_eV": -9.259, "lowest_empty_eV": 0.706}, "etchant_with_its_waters": {"molecules": "4 H₂O", "highest_filled_eV": -11.552}}, "mechanism": "associative: the centre takes a new group, and the bond breaks afterwards", "lowest_path_found": [{"point": "the reactants' complex", "molecules": "SiCH₇NO₃ + 4 H₂O", "free_energy_at_25_C_kJ_per_mol": {"ωB97M-V": 10.5, "PBE0-D3(BJ)": 2.1, "r²SCAN-D4": -3.7, "LC-ωPBE-D3(BJ)": 8.6, "CCSD(T)": 10.8, "ωB97M-V in C-PCM": 13.2}, "energy_without_thermal_terms_by_ωB97M-V_kJ_per_mol": -48.4, "centre": "Si3", "centre's_charge": 1.87, "centre's_neighbours": [{"atoms": "Si3–N2", "group": "NH₂(C), which leaves", "length_ang": 1.875, "bond_order": 0.46, "charge": -0.65, "hydrogen_bonds_accepted": 0}, {"atoms": "Si3–O4", "group": "OH", "length_ang": 1.629, "bond_order": 0.78, "charge": -0.94, "hydrogen_bonds_accepted": 0, "angle_from_the_leaving_atom": 103}, {"atoms": "Si3–O5", "group": "O", "length_ang": 1.571, "bond_order": 1.02, "charge": -1.08, "hydrogen_bonds_accepted": 2, "angle_from_the_leaving_atom": 106}, {"atoms": "Si3–O6", "group": "OH", "length_ang": 1.629, "bond_order": 0.78, "charge": -0.94, "hydrogen_bonds_accepted": 0, "angle_from_the_leaving_atom": 102}]}, {"point": "saddle 1", "what": "Between the two ends of its descents, Si3–O9 forms and H19 moves from O7 to O5.", "unstable_mode_per_cm": "796i", "that_mode_mostly_changes": ["O7–H19", "O5–H19"], "free_energy_at_25_C_kJ_per_mol": {"ωB97M-V": 49.8, "PBE0-D3(BJ)": 45.4, "r²SCAN-D4": 30.7, "LC-ωPBE-D3(BJ)": 48.3, "CCSD(T)": 57.2, "ωB97M-V in C-PCM": 52.4}, "energy_without_thermal_terms_by_ωB97M-V_kJ_per_mol": -9.1, "note": "By ωB97M-V, with the thermal terms, it lies under a neighbouring minimum, and so is no barrier from that side.", "centre": "Si3", "centre's_charge": 1.83, "centre's_neighbours": [{"atoms": "Si3–N2", "group": "NH₂(C), which leaves", "length_ang": 1.942, "bond_order": 0.43, "charge": -0.62, "hydrogen_bonds_accepted": 0}, {"atoms": "Si3–O4", "group": "OH", "length_ang": 1.665, "bond_order": 0.7, "charge": -0.92, "hydrogen_bonds_accepted": 0, "angle_from_the_leaving_atom": 89}, {"atoms": "Si3–O5", "group": "OH", "length_ang": 1.606, "bond_order": 0.89, "charge": -1.05, "hydrogen_bonds_accepted": 0, "angle_from_the_leaving_atom": 92}, {"atoms": "Si3–O6", "group": "OH", "length_ang": 1.665, "bond_order": 0.7, "charge": -0.92, "hydrogen_bonds_accepted": 0, "angle_from_the_leaving_atom": 89}, {"atoms": "Si3–O9", "group": "OH₂", "length_ang": 1.991, "bond_order": 0.36, "charge": -0.72, "hydrogen_bonds_accepted": 0, "angle_from_the_leaving_atom": 174}], "other_changing_bonds": [{"atoms": "O5–H19", "length_ang": 1.195, "bond_order": 0.44}, {"atoms": "O7–H19", "length_ang": 1.226, "bond_order": 0.42}]}, {"point": "intermediate 1", "what": "an adduct", "molecules": "SiCH₁₀NO₄⁺ + OH⁻ + 2 H₂O", "free_energy_at_25_C_kJ_per_mol": {"ωB97M-V": 51.7, "PBE0-D3(BJ)": 46.6, "r²SCAN-D4": 32.7, "LC-ωPBE-D3(BJ)": 49.1, "CCSD(T)": 58.4, "ωB97M-V in C-PCM": 52.3}, "energy_without_thermal_terms_by_ωB97M-V_kJ_per_mol": -14.7, "centre": "Si3", "centre's_charge": 1.85, "centre's_neighbours": [{"atoms": "Si3–N2", "group": "NH₂(C), which leaves", "length_ang": 1.939, "bond_order": 0.44, "charge": -0.62, "hydrogen_bonds_accepted": 0}, {"atoms": "Si3–O4", "group": "OH", "length_ang": 1.661, "bond_order": 0.71, "charge": -0.92, "hydrogen_bonds_accepted": 0, "angle_from_the_leaving_atom": 89}, {"atoms": "Si3–O5", "group": "OH", "length_ang": 1.635, "bond_order": 0.79, "charge": -0.97, "hydrogen_bonds_accepted": 0, "angle_from_the_leaving_atom": 89}, {"atoms": "Si3–O6", "group": "OH", "length_ang": 1.661, "bond_order": 0.71, "charge": -0.92, "hydrogen_bonds_accepted": 0, "angle_from_the_leaving_atom": 89}, {"atoms": "Si3–O9", "group": "OH₂", "length_ang": 1.911, "bond_order": 0.42, "charge": -0.72, "hydrogen_bonds_accepted": 0, "angle_from_the_leaving_atom": 177}]}, {"point": "saddle 2", "what": "Between the two ends of its descents, H22 moves from O10 to O7 and H23 moves from O9 to O10.", "unstable_mode_per_cm": "821i", "that_mode_mostly_changes": ["O7–H22", "O10–H22"], "free_energy_at_25_C_kJ_per_mol": {"ωB97M-V": 46.3, "PBE0-D3(BJ)": 38.4, "r²SCAN-D4": 22.1, "LC-ωPBE-D3(BJ)": 41.4, "CCSD(T)": 54.3, "ωB97M-V in C-PCM": 46.4}, "energy_without_thermal_terms_by_ωB97M-V_kJ_per_mol": -10.3, "note": "By ωB97M-V, with the thermal terms, it lies under a neighbouring minimum, and so is no barrier from that side.", "centre": "Si3", "centre's_charge": 1.85, "centre's_neighbours": [{"atoms": "Si3–N2", "group": "NH₂(C), which leaves", "length_ang": 1.949, "bond_order": 0.43, "charge": -0.62, "hydrogen_bonds_accepted": 0}, {"atoms": "Si3–O4", "group": "OH", "length_ang": 1.664, "bond_order": 0.71, "charge": -0.92, "hydrogen_bonds_accepted": 0, "angle_from_the_leaving_atom": 88}, {"atoms": "Si3–O5", "group": "OH", "length_ang": 1.646, "bond_order": 0.76, "charge": -0.95, "hydrogen_bonds_accepted": 0, "angle_from_the_leaving_atom": 88}, {"atoms": "Si3–O6", "group": "OH", "length_ang": 1.664, "bond_order": 0.71, "charge": -0.92, "hydrogen_bonds_accepted": 0, "angle_from_the_leaving_atom": 88}, {"atoms": "Si3–O9", "group": "OH₂", "length_ang": 1.865, "bond_order": 0.46, "charge": -0.75, "hydrogen_bonds_accepted": 0, "angle_from_the_leaving_atom": 177}], "other_changing_bonds": [{"atoms": "O7–H22", "length_ang": 1.275, "bond_order": 0.38}, {"atoms": "O9–H23", "length_ang": 1.088, "bond_order": 0.56}, {"atoms": "O10–H22", "length_ang": 1.159, "bond_order": 0.48}, {"atoms": "O10–H23", "length_ang": 1.391, "bond_order": 0.28}]}, {"point": "intermediate 2", "what": "an adduct", "molecules": "SiCH₉NO₄ + 3 H₂O", "free_energy_at_25_C_kJ_per_mol": {"ωB97M-V": -13.1, "PBE0-D3(BJ)": -9.9, "r²SCAN-D4": -19.4, "LC-ωPBE-D3(BJ)": -11.6, "CCSD(T)": -13.3, "ωB97M-V in C-PCM": -10.8}, "energy_without_thermal_terms_by_ωB97M-V_kJ_per_mol": -82.2, "centre": "Si3", "centre's_charge": 1.85, "centre's_neighbours": [{"atoms": "Si3–N2", "group": "NH₂(C), which leaves", "length_ang": 1.988, "bond_order": 0.4, "charge": -0.61, "hydrogen_bonds_accepted": 0}, {"atoms": "Si3–O4", "group": "OH", "length_ang": 1.657, "bond_order": 0.73, "charge": -0.94, "hydrogen_bonds_accepted": 0, "angle_from_the_leaving_atom": 87}, {"atoms": "Si3–O5", "group": "OH", "length_ang": 1.677, "bond_order": 0.7, "charge": -0.92, "hydrogen_bonds_accepted": 0, "angle_from_the_leaving_atom": 86}, {"atoms": "Si3–O6", "group": "OH", "length_ang": 1.68, "bond_order": 0.69, "charge": -0.93, "hydrogen_bonds_accepted": 0, "angle_from_the_leaving_atom": 84}, {"atoms": "Si3–O9", "group": "OH", "length_ang": 1.772, "bond_order": 0.56, "charge": -0.86, "hydrogen_bonds_accepted": 2, "angle_from_the_leaving_atom": 179}]}, {"point": "saddle 3", "what": "Between the two ends of its descents, Si3–N2 breaks.", "unstable_mode_per_cm": "84i", "that_mode_mostly_changes": ["N2–Si3"], "free_energy_at_25_C_kJ_per_mol": {"ωB97M-V": -2.1, "PBE0-D3(BJ)": 2.8, "r²SCAN-D4": -5.9, "LC-ωPBE-D3(BJ)": 3.7, "CCSD(T)": 0.6, "ωB97M-V in C-PCM": 0.2}, "energy_without_thermal_terms_by_ωB97M-V_kJ_per_mol": -57.4, "centre": "Si3", "centre's_charge": 1.91, "centre's_neighbours": [{"atoms": "Si3–N2", "group": "NH₂(C), which leaves", "length_ang": 2.619, "bond_order": 0.15, "charge": -0.66, "hydrogen_bonds_accepted": 0}, {"atoms": "Si3–O4", "group": "OH", "length_ang": 1.663, "bond_order": 0.68, "charge": -0.89, "hydrogen_bonds_accepted": 1, "angle_from_the_leaving_atom": 76}, {"atoms": "Si3–O5", "group": "OH", "length_ang": 1.651, "bond_order": 0.73, "charge": -0.91, "hydrogen_bonds_accepted": 0, "angle_from_the_leaving_atom": 80}, {"atoms": "Si3–O6", "group": "OH", "length_ang": 1.63, "bond_order": 0.78, "charge": -0.94, "hydrogen_bonds_accepted": 0, "angle_from_the_leaving_atom": 83}, {"atoms": "Si3–O9", "group": "OH", "length_ang": 1.67, "bond_order": 0.69, "charge": -0.94, "hydrogen_bonds_accepted": 0, "angle_from_the_leaving_atom": 174}]}, {"point": "the products' complex", "molecules": "SiH₃O₄⁻ + CH₆N⁺ + 3 H₂O", "free_energy_at_25_C_kJ_per_mol": {"ωB97M-V": -35.6, "PBE0-D3(BJ)": -40.9, "r²SCAN-D4": -49.7, "LC-ωPBE-D3(BJ)": -34.9, "CCSD(T)": -33.4, "ωB97M-V in C-PCM": -31.6}, "energy_without_thermal_terms_by_ωB97M-V_kJ_per_mol": -99.4, "centre": "Si3", "centre's_charge": 1.88, "centre's_neighbours": [{"atoms": "Si3–N2", "group": "NH₃(C), which leaves", "length_ang": 3.648, "bond_order": 0, "charge": -0.48, "hydrogen_bonds_accepted": 0}, {"atoms": "Si3–O4", "group": "OH", "length_ang": 1.657, "bond_order": 0.71, "charge": -0.93, "hydrogen_bonds_accepted": 0}, {"atoms": "Si3–O5", "group": "OH", "length_ang": 1.671, "bond_order": 0.66, "charge": -0.91, "hydrogen_bonds_accepted": 1}, {"atoms": "Si3–O6", "group": "O", "length_ang": 1.585, "bond_order": 0.96, "charge": -1.1, "hydrogen_bonds_accepted": 2}, {"atoms": "Si3–O9", "group": "OH", "length_ang": 1.656, "bond_order": 0.72, "charge": -0.95, "hydrogen_bonds_accepted": 0}]}], "barrier": {"at_25_C_kJ_per_mol": {"ωB97M-V": 51.7, "PBE0-D3(BJ)": 46.6, "r²SCAN-D4": 36.4, "LC-ωPBE-D3(BJ)": 49.1, "CCSD(T)": 58.4, "ωB97M-V in C-PCM": 52.4}, "range_over_the_methods_kJ_per_mol": 22.0, "that_range_as_percent_of_ωB97M-V's_barrier": 43, "by_ωB97M-V_it_runs": "from the separate reactants to intermediate 1", "its_parts_by_ωB97M-V_kJ_per_mol": {"energy_in_a_vacuum": -15.9, "the_continuum": 1.2, "zero_point_energy": 16.1, "thermal_enthalpy": -6.0, "minus_T_times_entropy": 56.3}, "the_same_rise_by_the_structures'_B3LYP-D4_kJ_per_mol": 52.9}, "rates": [{"celsius": 25, "barrier_by_ωB97M-V_kJ_per_mol": 51.7, "log10_of_the_rate_per_second_in_pure_water": {"ωB97M-V": 3.7, "PBE0-D3(BJ)": 4.6, "r²SCAN-D4": 6.4, "LC-ωPBE-D3(BJ)": 4.2, "CCSD(T)": 2.6, "ωB97M-V in C-PCM": 3.6}}, {"celsius": 80, "barrier_by_ωB97M-V_kJ_per_mol": 62.3, "log10_of_the_rate_per_second_in_pure_water": {"ωB97M-V": 3.7, "PBE0-D3(BJ)": 4.4, "r²SCAN-D4": 6.5, "LC-ωPBE-D3(BJ)": 4.0, "CCSD(T)": 2.7, "ωB97M-V in C-PCM": 3.6}}, {"celsius": 160, "barrier_by_ωB97M-V_kJ_per_mol": 78.0, "log10_of_the_rate_per_second_in_pure_water": {"ωB97M-V": 3.6, "PBE0-D3(BJ)": 4.2, "r²SCAN-D4": 5.8, "LC-ωPBE-D3(BJ)": 3.9, "CCSD(T)": 2.7, "ωB97M-V in C-PCM": 3.5}}], "another_path": {"mechanism": "associative: the centre takes a new group, and the bond breaks afterwards", "points": ["the reactants' complex", {"point": "saddle 4", "what": "Between the two ends of its descents, Si3–O8 forms, H20 moves from O7 to O5 and H21 moves from O8 to O7.", "unstable_mode_per_cm": "174i", "that_mode_mostly_changes": ["Si3–O8"], "free_energy_at_25_C_kJ_per_mol": {"ωB97M-V": 53.5, "PBE0-D3(BJ)": 49.0, "r²SCAN-D4": 37.2, "LC-ωPBE-D3(BJ)": 53.7, "CCSD(T)": 61.6, "ωB97M-V in C-PCM": 50.2}, "energy_without_thermal_terms_by_ωB97M-V_kJ_per_mol": -6.1, "centre": "Si3", "centre's_charge": 1.87, "centre's_neighbours": [{"atoms": "Si3–N2", "group": "NH₂(C), which leaves", "length_ang": 1.883, "bond_order": 0.49, "charge": -0.63, "hydrogen_bonds_accepted": 0}, {"atoms": "Si3–O4", "group": "OH", "length_ang": 1.628, "bond_order": 0.78, "charge": -0.93, "hydrogen_bonds_accepted": 0, "angle_from_the_leaving_atom": 95}, {"atoms": "Si3–O5", "group": "OH", "length_ang": 1.613, "bond_order": 0.83, "charge": -0.97, "hydrogen_bonds_accepted": 0, "angle_from_the_leaving_atom": 97}, {"atoms": "Si3–O6", "group": "OH", "length_ang": 1.647, "bond_order": 0.74, "charge": -0.92, "hydrogen_bonds_accepted": 0, "angle_from_the_leaving_atom": 92}, {"atoms": "Si3–O8", "group": "OH₂", "length_ang": 2.341, "bond_order": 0.21, "charge": -0.77, "hydrogen_bonds_accepted": 0, "angle_from_the_leaving_atom": 174}], "other_changing_bonds": [{"atoms": "O5–H20", "length_ang": 1.05, "bond_order": 0.6}, {"atoms": "O7–H20", "length_ang": 1.463, "bond_order": 0.24}, {"atoms": "O8–H21", "length_ang": 1.021, "bond_order": 0.67}]}, "intermediate 2", "saddle 3", "the products' complex"], "barrier_at_25_C_kJ_per_mol": {"ωB97M-V": 53.5, "PBE0-D3(BJ)": 49.0, "r²SCAN-D4": 40.9, "LC-ωPBE-D3(BJ)": 53.7, "CCSD(T)": 61.6, "ωB97M-V in C-PCM": 50.2}}, "net_reaction": {"about": "That bond's reaction with the neutral reagent, between separate molecules in the continuum with no explicit water, each at 1 mol/L but for water, which is pure. Against eight measured equilibria, ωB97M-V's net reactions are 28 kJ/mol (109%) too favourable for the four in which HF replaces a borate's OH, and 6 (47%) off on average for the rest.", "smiles": "CN[Si](O)(O)O + O >> CN + O[Si](O)(O)O", "free_energy_at_25_C_kJ_per_mol": {"ωB97M-V": -51.2, "PBE0-D3(BJ)": -49.0, "r²SCAN-D4": -54.4, "LC-ωPBE-D3(BJ)": -47.6, "CCSD(T)": -51.2, "ωB97M-V in C-PCM": -50.9}, "energy_without_thermal_terms_by_ωB97M-V_kJ_per_mol": -41.5}, "other_saddles_or_held_points": {"about": "These are the structures' own B3LYP-D4 energies, with no thermal terms, above the reactants' complex. None is on the paths above.", "list": [{"between": ["the reactants' complex", "an adduct"], "is_a_saddle": true, "energy_kJ_per_mol": 53.3, "changing_bonds_ang": ["Si–O 2.22"]}, {"between": ["intermediate 1", "an adduct"], "is_a_saddle": true, "energy_kJ_per_mol": 60.5, "changing_bonds_ang": ["O–H 1.20", "O–H 1.22"]}]}, "starts_in_the_search": 10376, "series": ["Si(OH)₃ bound to N, in which what changes is the group that leaves", "Si(OH)₃–NHCH₃ with each etchant"], "structures_ang": {"the separate cluster": ["C -0.299 1.884 -0.171", "N -0.556 0.583 0.443", "Si 0.152 -0.886 -0.002", "O -0.042 -1.040 -1.627", "O 1.776 -1.067 0.225", "O -0.544 -2.091 0.879", "H 0.009 1.751 -1.219", "H 0.500 2.450 0.342", "H -1.209 2.506 -0.171", "H -0.964 0.646 1.374", "H 0.567 -1.616 -2.111", "H 2.122 -0.992 1.127", "H -1.512 -2.130 0.911"], "the reactants' complex": ["C -1.747 -0.715 1.455", "N -0.978 -1.433 0.397", "Si -0.177 -0.347 -0.905", "O -1.461 0.271 -1.693", "O 0.777 0.633 -0.131", "O 0.479 -1.445 -1.915", "O -0.234 2.831 0.915", "O 3.199 -0.202 0.501", "O -2.446 2.541 -0.638", "O 2.929 -2.304 -1.205", "H -2.544 -0.129 0.980", "H -1.067 -0.044 1.993", "H -2.184 -1.442 2.151", "H -0.249 -2.003 0.846", "H -1.858 1.118 -1.350", "H -2.488 3.277 -1.267", "H 1.376 -1.810 -1.682", "H -0.403 2.659 1.853", "H 0.184 1.987 0.561", "H 3.835 0.459 0.192", "H 2.293 0.170 0.273", "H 3.142 -1.590 -0.548", "H -1.690 2.757 -0.031", "H 2.906 -3.125 -0.691", "H -1.595 -2.115 -0.062"], "saddle 1": ["C -0.205 -3.567 0.900", "N 0.433 -2.245 1.116", "Si -0.128 -0.712 0.063", "O -1.676 -0.914 0.642", "O 0.911 0.257 0.812", "O 0.312 -1.532 -1.318", "O 1.224 2.610 0.334", "O 1.198 2.024 -2.230", "O -0.840 0.731 -1.110", "O -1.389 2.916 0.311", "H 0.233 -4.314 1.576", "H -0.048 -3.877 -0.140", "H -1.281 -3.484 1.094", "H 0.325 -1.981 2.101", "H -2.375 -0.386 0.232", "H -0.123 1.160 -1.668", "H 0.068 -1.138 -2.166", "H 1.916 2.985 0.895", "H 1.083 1.419 0.591", "H 0.937 2.779 -2.777", "H 1.347 2.393 -1.308", "H -1.771 2.756 1.187", "H -1.201 1.502 -0.578", "H -0.396 2.956 0.453", "H 1.445 -2.339 0.987"], "intermediate 1": ["C -0.256 -3.541 0.908", "N 0.392 -2.223 1.115", "Si -0.163 -0.709 0.037", "O -1.700 -0.885 0.643", "O 0.920 0.220 0.835", "O 0.309 -1.547 -1.317", "O 1.221 2.715 0.265", "O 1.220 1.964 -2.180", "O -0.781 0.716 -1.074", "O -1.334 2.869 0.294", "H 0.178 -4.286 1.589", "H -0.101 -3.859 -0.130", "H -1.331 -3.449 1.102", "H 0.283 -1.951 2.098", "H -2.397 -0.343 0.250", "H -0.051 1.141 -1.639", "H 0.093 -1.162 -2.178", "H 1.884 3.222 0.753", "H 1.058 1.215 0.626", "H 0.955 2.686 -2.770", "H 1.345 2.386 -1.255", "H -1.682 2.700 1.183", "H -1.148 1.503 -0.547", "H -0.319 2.946 0.401", "H 1.405 -2.328 0.990"], "saddle 2": ["C -0.315 -3.525 0.953", "N 0.336 -2.208 1.160", "Si -0.206 -0.691 0.062", "O -1.742 -0.866 0.678", "O 0.899 0.212 0.884", "O 0.287 -1.554 -1.272", "O 1.071 2.808 0.348", "O 1.236 2.028 -2.161", "O -0.789 0.714 -1.016", "O -1.344 2.749 0.264", "H 0.108 -4.268 1.642", "H -0.152 -3.849 -0.082", "H -1.391 -3.428 1.136", "H 0.216 -1.930 2.139", "H -2.426 -0.297 0.299", "H -0.062 1.096 -1.590", "H 0.080 -1.177 -2.139", "H 1.507 3.436 0.940", "H 0.999 1.195 0.703", "H 1.350 2.427 -1.248", "H 2.032 1.497 -2.314", "H -0.200 2.912 0.355", "H -1.145 1.589 -0.478", "H -1.695 3.445 -0.311", "H 1.348 -2.318 1.046"], "intermediate 2": ["C 0.967 -2.125 2.486", "N 1.357 -2.015 1.063", "Si 0.831 -0.398 0.032", "O -0.739 -0.821 0.353", "O 1.741 0.458 1.151", "O 1.650 -1.149 -1.229", "O -1.298 2.804 0.353", "O -2.939 0.699 -0.526", "O 0.367 1.028 -0.910", "O -1.459 0.611 -2.911", "H -0.125 -2.068 2.568", "H 1.414 -1.297 3.049", "H 1.314 -3.080 2.906", "H 2.375 -2.107 0.990", "H -1.470 -0.252 0.024", "H 1.114 1.529 -1.273", "H 1.593 -0.687 -2.077", "H -1.333 3.626 -0.160", "H 1.704 1.419 1.047", "H -2.564 1.538 -0.180", "H -2.628 0.680 -1.458", "H -0.629 2.240 -0.110", "H -1.496 1.395 -3.480", "H -0.733 0.794 -2.264", "H 0.986 -2.823 0.555"], "saddle 3": ["C 2.027 1.027 -1.063", "N 0.975 0.025 -0.859", "Si 0.745 -0.924 1.572", "O 0.493 0.710 1.746", "O 2.276 -1.425 1.210", "O -0.483 -1.760 0.902", "O -1.481 -1.695 -1.611", "O -1.465 2.138 0.428", "O 0.661 -1.361 3.181", "O -2.412 0.864 -1.804", "H 1.928 1.822 -0.311", "H 3.017 0.561 -0.931", "H 2.001 1.491 -2.065", "H 0.061 0.452 -1.015", "H 0.479 1.012 2.668", "H -2.233 -2.306 -1.618", "H -0.756 -1.692 -0.047", "H -1.881 -0.792 -1.710", "H 2.544 -1.345 0.285", "H -2.159 2.302 1.085", "H -0.779 1.615 0.907", "H -3.378 0.942 -1.804", "H 0.881 -2.278 3.396", "H -2.114 1.328 -0.981", "H 1.053 -0.713 -1.561"], "the products' complex": ["C -2.689 -0.860 -1.299", "N -1.262 -1.161 -1.047", "Si 0.303 1.866 0.254", "O 0.101 3.495 0.028", "O -1.030 1.417 1.157", "O 0.345 0.973 -1.054", "O 2.200 -0.875 -1.287", "O -0.653 -1.356 1.804", "O 1.654 1.734 1.203", "O 2.116 -1.016 1.412", "H -3.019 -0.102 -0.579", "H -2.800 -0.473 -2.319", "H -3.288 -1.772 -1.179", "H -1.111 -1.503 -0.078", "H 1.936 0.808 1.380", "H 0.328 -1.361 1.752", "H -0.644 -0.286 -1.130", "H 1.539 -0.114 -1.247", "H 3.017 -0.493 -1.639", "H -1.207 1.929 1.960", "H -0.879 -0.405 1.752", "H 0.810 3.973 -0.428", "H 2.866 -1.449 1.845", "H 2.272 -1.097 0.433", "H -0.905 -1.873 -1.693"], "saddle 4": ["C 2.607 2.007 0.385", "N 1.506 2.284 -0.578", "Si 0.123 1.012 -0.698", "O -0.351 1.155 0.854", "O 1.034 -0.238 -1.155", "O -0.680 1.892 -1.835", "O -0.119 -2.452 -0.953", "O -1.695 -0.433 -0.998", "O -0.749 -3.013 1.506", "O -2.060 -0.677 1.828", "H 3.084 1.057 0.117", "H 3.344 2.818 0.345", "H 2.187 1.935 1.395", "H 1.093 3.198 -0.355", "H -0.498 -2.893 0.528", "H -1.618 -1.570 1.810", "H -1.497 1.481 -2.156", "H -0.066 -3.090 -1.678", "H -1.329 -3.789 1.531", "H 0.636 -1.209 -1.120", "H -1.224 -1.337 -1.045", "H -2.431 -0.570 2.716", "H -2.231 -0.476 -0.186", "H -0.978 0.500 1.258", "H 1.911 2.409 -1.514"]}, "run_times": ["search by a learned potential (OrbMol-v2) plus a model of solvation (25 atoms): 665 s on 32 vCPUs (AMD EPYC).", "convergence of saddles, with the descents to their ends, by B3LYP-D4 in C-PCM water, in PySCF, 6 runs (25 atoms): 304 to 501 s each on 8 vCPUs (AMD EPYC, Intel Xeon).", "relaxation of the lowest candidates by B3LYP-D4 in C-PCM water, in PySCF, 4 runs (25 atoms): 317 to 560 s each on 8 vCPUs (AMD EPYC, Intel Xeon).", "vibrations by B3LYP-D4 in C-PCM water, in PySCF, 8 runs (25 atoms): 446 to 763 s each on 16 vCPUs (AMD EPYC, Intel Xeon).", "def2-TZVPD single points in PySCF, in four functionals in SMD water, and in ωB97M-V also in C-PCM and a vacuum, 15 runs (3 to 25 atoms): 18 to 963 s each on 4 vCPUs (AMD EPYC, Intel Xeon).", "search by a learned potential (OrbMol-v2) plus a model of solvation, 2 runs (12 to 13 atoms): 145 to 287 s each on 16 vCPUs (AMD EPYC).", "relaxation of the lowest candidates by B3LYP-D4 in C-PCM water, in PySCF, 5 runs (3 to 13 atoms): 12 to 163 s each on 4 vCPUs (AMD EPYC).", "vibrations by B3LYP-D4 in C-PCM water, in PySCF, 5 runs (3 to 13 atoms): 7 to 278 s each on 4 vCPUs (AMD EPYC, Intel Xeon).", "search by a learned potential (OrbMol-v2) plus a model of solvation, 3 runs (3 to 9 atoms): 10 to 208 s each on 4 vCPUs (AMD EPYC)."]}